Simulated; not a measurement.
{"material": "amorphous SiO₂/largely crystalline HfO₂ with an oxide layer of 50% C and 50% Ta", "family": "dipole layers between amorphous silica and largely crystalline hafnia", "design": {"dopant": "Ta", "codopant": "C", "share": 50}, "added_cations_1e14_per_cm2": {"C": 3.63, "Ta": 3.63}, "method": "Learned potentials made this structure. NEP89 quenched the two films, and PET-MAD relaxed them, and then, with every mass set to 25 u, melted the middle of the stack at 5000 K, held it at 3200 K for 4.5 ps, cooled it to 1400 K in 9 ps and then to 100 K, and relaxed it. r²SCAN at 500 eV (PAW, Γ point, dipole correction) then relaxed it for up to 12 steps, towards 0.12 eV/Å. Atoms tagged 0 stayed where the potentials put them, and those tagged 2 moved as one body. The undoped stacks' and crystalline oxides' values were calculated beforehand in the DFT code, with the same PAW files. A threshold shift is the vacuum step of a blank, which is the same stack with a layer of HfO₂, less this stack's. In trials with C alone, no chain of bonds joined the silica to the hafnia in 12 of 16 cells. The shift of such a cell is that of two separate faces with the oxide between them, and not of a bonded gate stack. About half of the carbon was free CO₂.", "check_against_measurements": "This method missed its check: for six elements, differences between mean shifts were 0.32 V off, where 0.25 was allowed and predicting no change gives 0.44. That supports a large change's direction, and not its size. The other quantities are unchecked.", "limits": "There is no silicon channel, gate metal or fixed charge, and the layer was put at the interface by hand. The potentials have no explicit long-range electrostatics. PET-MAD's energies favour large dipoles more than r²SCAN's do, so it probably exaggerates differences between layers. The slab's free faces can set its gap. The melt's height is fixed by an assumed volume for each oxide, which the added thickness mostly repeats.", "note": "This is one small glass. Its step scatters from glass to glass by 0.6 to 1.2 V, depending on the layer, so only the mean of many is a prediction. A state's shares are as the DFT code divides it among the atoms, and another division would give other shares.", "zero_of_the_shifts": "The blank only adds HfO₂ to HfO₂, which should shift nothing, yet its vacuum step lies 0.26 ± 0.05 V from that of the stack with no layer, for an unknown cause. So the zero of these shifts is unsure by about that much, and those from the blank were mostly more negative than the measured ones.", "threshold_shift_of_all_cells_V": {"mean": -0.28, "standard_error": 0.088, "cells": 122, "mean_from_the_stack_with_no_layer": -0.017}, "r2SCAN": {"vacuum_step_hafnia_less_silica_eV": -1.924, "slab_gap_eV": 3.763, "highest_filled_state_shares": {"Si": 0.0, "O": 0.95, "Hf": 0.02, "Ta": 0.0, "C": 0.03}, "lowest_empty_state_shares": {"Si": 0.0, "O": 0.37, "Hf": 0.04, "Ta": 0.49, "C": 0.09}, "threshold_shift_V": 0.683, "largest_force_left_eV_per_angstrom": 0.113, "dopants": {"C": {"effective_coordination_number": 2.88, "oxygen_bond_angstrom": 1.276, "share_of_its_oxygens_on_Si": 0.0, "share_of_its_oxygens_on_Hf": 0.67}, "Ta": {"effective_coordination_number": 4.49, "oxygen_bond_angstrom": 1.901, "share_of_its_oxygens_on_Si": 0.33, "share_of_its_oxygens_on_Hf": 0.27}}, "Si_O_Si_bridges": 44, "oxygens_on_one_Si": 8, "O_O_bonds": 0}, "structure_from_the_learned_potentials": {"cell_angstrom": [10.5, 10.5, 30.0], "elements": "Si Si O O O O Si Si O Si Si Si O O Si O O O O O Si Si Si O Si Si O O Si Si O Si O O O O O Si Si O O O O O O O O O O O Si O Si O O O Si O O O Si O O O O O O O O Si Si O O O O O Hf Hf Hf O O O Hf O O O O O Hf O Hf O Hf O O O O Hf O O Hf O Hf Hf Hf O O Hf Hf O Hf O O O O O Hf O O O O O Hf Hf Hf O Hf O Hf O O O O O O Hf O O O O O Hf O Hf O Ta Ta O Ta O O Ta C O O O O O C O C C O O O O O O O O", "tags": "11101110100010000010101010011111000100001110011001001010010111100110010111211111121212222121212112221222111211222212111221212112221111222222112111111111111111111111111111", "positions_angstrom": [[1.822, 0.071, 12.289], [8.225, 0.957, 9.156], [1.876, 5.692, 9.533], [2.651, 1.291, 7.201], [3.548, 7.268, 13.037], [8.129, 10.032, 12.015], [4.648, 7.532, 11.883], [8.625, 1.405, 6.092], [0.504, 10.248, 14.771], [2.862, 2.906, 7.132], [1.826, 6.92, 8.484], [10.411, 3.842, 6.042], [5.368, 6.132, 11.569], [6.499, 3.457, 7.365], [7.624, 4.631, 7.409], [4.256, 3.054, 6.21], [7.015, 5.874, 6.585], [8.949, 10.359, 5.669], [5.827, 8.608, 12.261], [7.37, 8.236, 5.543], [9.54, 0.132, 11.469], [3.783, 0.12, 7.239], [2.388, 4.204, 9.921], [3.461, 9.398, 6.208], [7.38, 8.602, 11.773], [7.291, 8.768, 8.75], [8.755, 1.414, 7.735], [3.549, 9.092, 17.623], [8.896, 4.277, 13.122], [7.568, 3.91, 10.248], [9.721, 1.704, 11.763], [3.163, 6.67, 14.497], [2.096, 7.242, 5.338], [6.136, 8.044, 7.86], [7.091, 1.838, 5.606], [4.328, 5.795, 15.124], [9.135, 4.276, 6.955], [0.604, 6.722, 5.826], [6.324, 7.329, 6.396], [3.176, 3.6, 8.59], [1.699, 1.676, 12.507], [0.347, 9.882, 12.064], [7.868, 2.339, 9.907], [7.843, 4.937, 8.973], [9.776, 2.42, 5.46], [7.477, 8.115, 10.22], [1.677, 8.343, 9.269], [1.421, 3.504, 6.625], [3.222, 7.095, 7.661], [8.428, 4.421, 11.549], [3.409, 7.758, 6.183], [8.639, 8.682, 7.79], [4.975, 4.548, 11.616], [4.869, 7.239, 5.674], [3.928, 8.072, 10.549], [10.0, 7.893, 5.561], [8.78, 8.806, 6.142], [2.598, 10.302, 10.912], [7.026, 10.352, 8.997], [5.991, 3.865, 10.574], [0.533, 2.649, 11.932], [10.059, 3.727, 16.302], [1.12, 3.363, 10.569], [5.224, 0.85, 7.014], [3.758, 9.966, 8.7], [10.424, 3.639, 13.06], [3.465, 4.316, 11.099], [0.204, 5.249, 5.205], [0.657, 6.54, 7.443], [2.974, 9.164, 9.848], [5.748, 2.313, 6.493], [9.43, 0.109, 9.855], [7.68, 3.793, 14.052], [6.244, 2.582, 21.142], [7.869, 2.497, 24.79], [8.355, 0.548, 19.975], [5.831, 4.484, 14.862], [4.84, 4.316, 20.658], [4.846, 7.586, 20.709], [0.676, 9.62, 20.966], [3.217, 0.747, 19.109], [2.619, 6.002, 24.783], [10.14, 7.559, 20.638], [10.31, 2.5, 24.732], [0.918, 4.176, 19.161], [7.871, 5.996, 24.785], [2.612, 9.501, 24.787], [10.264, 7.753, 22.776], [9.015, 7.749, 24.362], [9.856, 6.888, 16.024], [6.428, 9.497, 23.262], [3.156, 0.858, 15.944], [9.016, 0.746, 24.364], [1.025, 5.936, 21.144], [7.542, 4.244, 22.973], [0.732, 0.946, 19.042], [1.123, 7.714, 19.233], [3.762, 0.748, 24.362], [5.015, 0.747, 22.778], [7.544, 0.745, 22.976], [2.321, 2.574, 19.292], [5.015, 7.746, 22.775], [3.763, 7.75, 24.359], [3.765, 4.249, 24.364], [10.153, 0.974, 20.704], [6.068, 9.44, 21.073], [1.022, 2.49, 21.136], [1.179, 6.002, 23.256], [7.239, 9.558, 19.237], [6.092, 6.016, 21.127], [6.429, 5.996, 23.261], [7.543, 7.748, 22.974], [5.015, 4.248, 22.779], [10.266, 0.748, 22.777], [8.51, 8.424, 20.097], [10.312, 6.001, 24.729], [2.157, 5.857, 19.286], [5.987, 0.813, 19.122], [3.734, 2.488, 20.816], [2.293, 7.752, 22.968], [2.294, 0.752, 22.971], [3.493, 9.253, 20.54], [6.428, 2.494, 23.262], [7.346, 2.3, 19.508], [1.176, 9.502, 23.257], [6.226, 4.004, 19.031], [4.601, 0.589, 20.61], [10.307, 9.502, 24.732], [1.179, 2.5, 23.259], [2.618, 2.501, 24.788], [9.614, 1.568, 16.194], [2.59, 2.635, 17.146], [9.124, 5.884, 20.235], [8.954, 2.776, 20.634], [5.054, 9.497, 24.73], [9.016, 4.246, 24.36], [5.06, 2.497, 24.736], [5.061, 6.001, 24.735], [7.864, 9.498, 24.795], [2.294, 4.25, 22.973], [3.489, 4.288, 19.096], [10.164, 4.345, 20.698], [10.265, 4.246, 22.774], [1.873, 9.691, 19.147], [8.426, 9.856, 17.612], [8.457, 7.168, 14.557], [0.488, 5.441, 15.814], [0.918, 9.598, 17.111], [9.714, 10.099, 16.309], [1.553, 5.745, 17.217], [1.756, 5.792, 14.467], [2.201, 9.82, 15.368], [6.214, 4.712, 17.843], [8.678, 9.02, 15.144], [6.941, 6.31, 15.002], [5.1, 3.995, 13.102], [3.83, 7.152, 18.682], [8.185, 7.58, 12.737], [9.432, 2.706, 16.808], [6.344, 3.94, 16.823], [3.361, 2.186, 16.234], [4.272, 8.261, 18.202], [4.223, 2.792, 15.596], [2.684, 9.978, 13.526], [8.701, 2.8, 17.817], [6.101, 5.912, 17.876], [3.567, 6.03, 20.882], [5.501, 8.49, 18.595], [2.718, 8.005, 15.356], [9.467, 5.63, 13.937]]}, "structure_after_r2SCAN": {"cell_angstrom": [10.5, 10.5, 30.0], "elements": "Si Si O O O O Si Si O Si Si Si O O Si O O O O O Si Si Si O Si Si O O Si Si O Si O O O O O Si Si O O O O O O O O O O O Si O Si O O O Si O O O Si O O O O O O O O Si Si O O O O O Hf Hf Hf O O O Hf O O O O O Hf O Hf O Hf O O O O Hf O O Hf O Hf Hf Hf O O Hf Hf O Hf O O O O O Hf O O O O O Hf Hf Hf O Hf O Hf O O O O O O Hf O O O O O Hf O Hf O Ta Ta O Ta O O Ta C O O O O O C O C C O O O O O O O O", "tags": "11101110100010000010101010011111000100001110011001001010010111100110010111211111121212222121212112221222111211222212111221212112221111222222112111111111111111111111111111", "positions_angstrom": [[1.856, 0.127, 12.29], [8.235, 0.956, 9.158], [1.897, 5.706, 9.54], [2.651, 1.291, 7.201], [3.724, 7.296, 13.057], [8.152, 10.116, 11.988], [4.726, 7.603, 11.837], [8.625, 1.405, 6.092], [0.767, 10.527, 14.732], [2.862, 2.906, 7.132], [1.826, 6.92, 8.484], [10.411, 3.842, 6.042], [5.417, 6.224, 11.386], [6.499, 3.457, 7.365], [7.624, 4.631, 7.409], [4.256, 3.054, 6.21], [7.015, 5.874, 6.585], [8.949, 10.359, 5.669], [5.906, 8.659, 12.239], [7.37, 8.236, 5.543], [9.586, 0.186, 11.468], [3.783, 0.12, 7.239], [2.429, 4.228, 9.921], [3.461, 9.398, 6.208], [7.449, 8.668, 11.744], [7.291, 8.768, 8.75], [8.755, 1.414, 7.735], [3.734, 9.325, 17.505], [8.988, 4.368, 13.098], [7.617, 3.916, 10.256], [9.782, 1.756, 11.761], [3.316, 6.775, 14.526], [2.096, 7.242, 5.338], [6.136, 8.044, 7.86], [7.091, 1.838, 5.606], [4.469, 5.955, 15.254], [9.135, 4.276, 6.955], [0.604, 6.722, 5.826], [6.324, 7.329, 6.396], [3.176, 3.6, 8.59], [1.752, 1.73, 12.532], [0.366, 9.936, 12.126], [7.903, 2.343, 9.917], [7.843, 4.937, 8.973], [9.776, 2.42, 5.46], [7.529, 8.131, 10.213], [1.666, 8.346, 9.267], [1.421, 3.504, 6.625], [3.222, 7.095, 7.661], [8.51, 4.459, 11.528], [3.409, 7.758, 6.183], [8.639, 8.682, 7.79], [5.027, 4.653, 11.578], [4.869, 7.239, 5.674], [3.907, 8.172, 10.588], [10.0, 7.893, 5.561], [8.78, 8.806, 6.142], [2.517, 10.38, 10.851], [7.026, 10.352, 8.997], [6.057, 3.86, 10.641], [0.592, 2.695, 11.939], [10.223, 3.878, 16.241], [1.169, 3.388, 10.573], [5.224, 0.85, 7.014], [3.758, 9.966, 8.7], [10.498, 3.697, 13.063], [3.524, 4.35, 11.082], [0.204, 5.249, 5.205], [0.657, 6.54, 7.443], [2.936, 9.207, 9.84], [5.748, 2.313, 6.493], [9.466, 0.139, 9.856], [7.775, 3.919, 14.052], [6.438, 2.776, 21.058], [8.064, 2.724, 24.695], [8.564, 0.778, 19.88], [5.953, 4.632, 14.872], [5.046, 4.555, 20.57], [5.068, 7.82, 20.603], [0.898, 9.847, 20.871], [3.432, 0.961, 19.034], [2.814, 6.228, 24.689], [10.357, 7.779, 20.539], [10.505, 2.726, 24.638], [1.149, 4.385, 19.073], [8.066, 6.222, 24.69], [2.807, 9.727, 24.692], [10.459, 7.979, 22.681], [9.21, 7.975, 24.268], [10.015, 7.037, 15.956], [6.623, 9.723, 23.168], [3.448, 1.043, 15.814], [9.211, 0.972, 24.27], [1.239, 6.157, 21.05], [7.736, 4.47, 22.878], [0.942, 1.165, 18.938], [1.348, 7.934, 19.138], [3.957, 0.974, 24.268], [5.209, 0.973, 22.683], [7.739, 0.971, 22.882], [2.552, 2.798, 19.194], [5.21, 7.972, 22.681], [3.957, 7.976, 24.265], [3.96, 4.475, 24.27], [10.367, 1.199, 20.601], [6.281, 9.67, 20.976], [1.233, 2.71, 21.041], [1.374, 6.228, 23.162], [7.475, 9.785, 19.135], [6.295, 6.25, 21.052], [6.624, 6.222, 23.167], [7.738, 7.975, 22.88], [5.209, 4.474, 22.685], [10.461, 0.974, 22.682], [8.728, 8.664, 20.042], [10.506, 6.227, 24.635], [2.37, 6.081, 19.173], [6.206, 1.046, 19.023], [3.944, 2.719, 20.712], [2.487, 7.979, 22.874], [2.489, 0.978, 22.876], [3.71, 9.466, 20.445], [6.623, 2.72, 23.168], [7.555, 2.531, 19.426], [1.371, 9.728, 23.163], [6.482, 4.287, 19.023], [4.832, 0.819, 20.51], [10.502, 9.728, 24.637], [1.374, 2.727, 23.165], [2.812, 2.727, 24.694], [9.698, 1.745, 16.05], [2.884, 2.801, 17.041], [9.358, 6.111, 20.104], [9.168, 3.001, 20.538], [5.248, 9.723, 24.635], [9.211, 4.472, 24.265], [5.254, 2.723, 24.642], [5.256, 6.227, 24.641], [8.059, 9.724, 24.7], [2.488, 4.477, 22.878], [3.714, 4.517, 18.992], [10.38, 4.568, 20.596], [10.46, 4.473, 22.68], [2.081, 9.912, 19.055], [8.672, 10.017, 17.528], [8.611, 7.292, 14.497], [0.636, 5.584, 15.749], [1.117, 9.79, 17.022], [9.913, 10.277, 16.174], [1.718, 5.919, 17.135], [1.924, 5.883, 14.415], [2.439, 9.978, 15.325], [6.542, 5.057, 17.868], [8.918, 9.188, 15.016], [7.076, 6.489, 14.954], [5.15, 4.272, 13.118], [4.062, 7.382, 18.554], [8.311, 7.673, 12.682], [9.578, 2.857, 16.705], [6.643, 4.312, 16.832], [3.675, 2.33, 16.161], [4.482, 8.505, 18.088], [4.608, 2.932, 15.597], [2.828, 10.03, 13.453], [8.876, 2.94, 17.737], [6.508, 6.261, 17.962], [3.782, 6.271, 20.763], [5.695, 8.783, 18.476], [2.838, 8.13, 15.328], [9.586, 5.733, 13.884]]}, "run_times": ["melt and quench of 2 cells with the learned potential PET-MAD, 64 runs (170 atoms): 2,721 to 7,234 s each on 4 vCPUs (AMD EPYC, Intel Xeon).", "r²SCAN relaxation, 125 runs (170 atoms): 143 to 1,451 s each on 16 vCPUs (AMD EPYC, Intel Xeon).", "HSE06 single point, 4 runs (170 atoms): 526 to 774 s each on 16 vCPUs (AMD EPYC, Intel Xeon)."]}